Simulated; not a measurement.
{"material": "amorphous Ge₁₀Te₉₀", "family": "selector and phase-change alloys", "design": {"base": "Te", "second": "Ge", "second_percent": 10, "third": null, "third_percent": 0, "fourth": null, "fourth_percent": 0}, "nominal_atomic_percent": {"Ge": 10.0, "Te": 90.0}, "method": "One cell of this glass, which learned potentials quenched from the melt and DFT then relaxed. One cell's values scatter about the glass's. The melts were cooled under a load, which was chosen to bring six trial glasses near their measured densities. So fast a quench leaves more disorder than a real glass has, and the composition may really crystallise or unmix. VASP then calculated the cells in r²SCAN+rVV10 at one k-point, without spin. A cell counts as relaxed if no force is over 0.15 eV/Å. A learned potential proposes how the ions follow a strain or a field, and directions in which it slides are pinned. That can leave one cell's modulus a fifth too high. The moduli are Voigt's averages, an upper bound. Neighbours are counted within 0.4 Å of the sum of their covalent radii but not across four-membered rings, and their means are over the atoms. The mean bond length averages each kind of bond's median. The formation energy is from the elements' crystals and molecules, whose runs had their own cutoff and k-meshes, with no correction. The electrons' responses are plain r²SCAN's. The spectrum is of independent electrons on a finer mesh, with the empty bands raised by HSE06's shift. Tauc's line is fitted where α is 100,000 to 400,000 per cm. The index is at 1550 nm, from that spectrum alone. The index leaves out the defects' absorption, below the Tauc gap or under 0.25 eV in r²SCAN. A nearly gapless cell's index can be a fifth from the others'.", "check_against_measurements": {"summary": "Against measurements on chalcogenide films and glasses, this method's mean error, and its root-mean-square error in a change, were: density 3% low and 4% (32 cases, and 1 with no value); Young's modulus 14% low and 20% (32 cases); index 7% high and 11% (18 cases); dielectric constant κ 4% high and 24% (8 cases, and 2 with no value); Tauc gap 22% low and 29% (27 cases). Over amorphous materials of all sorts, they were 1% high and 2% for 50 bond lengths, and 1% high and 13% for 53 coordination numbers. Between like materials the Tauc gap did no better than predicting no change. There were too few cases to judge dielectric constant κ. No formation energy or thermal conductivity was compared.", "properties": {"density": {"bar": "met", "least_change_taken_as_resolved": "10%"}, "Young's modulus": {"bar": "missed, with an error in a change of 20%, against a bar of 13% and 44% for predicting no change", "least_change_taken_as_resolved": "22%"}, "refractive index": {"bar": "missed, with an error in a change of 11%, against a bar of 3.5% and 22% for predicting no change", "least_change_taken_as_resolved": "13%"}, "mean bond length": {"bar": "missed, with an error in a change of 2.7% among films, against a bar of 2% and 22% for predicting no change", "least_change_taken_as_resolved": "4%"}, "mean coordination number": {"bar": "missed, with an error in a change of 13% (15% among films), against a bar of 10% and 69% for predicting no change", "least_change_taken_as_resolved": "17%"}}, "failed": {"Tauc gap, between like materials": "an error in a change of 29%, against a bar of 9% and 24% for predicting no change"}}, "atoms_in_the_cell": {"Ge": 10, "Te": 90}, "density_g_per_cm3": 5.579, "youngs_modulus_gpa": 20.817, "mean_coordination": 2.42, "mean_bond_length_angstrom": 2.785, "formation_energy_ev_per_atom": 0.107, "refractive_index": 5.068, "tauc_gap_ev": 0.6, "bulk_modulus_gpa": 16.405, "shear_modulus_gpa": 8.078, "hse06_gap_between_levels_at_gamma_ev": 0.827, "failures": ["It gave no response to a field. Its Born charges missed their sum rule by over 0.1 e an atom, as a stalled run's can, and it is left out."], "structure_from_the_learned_potential": {"cubic_cell_side_angstrom": 15.215, "positions_angstrom": {"Ge": [[13.595, 10.177, 13.127], [3.395, 11.172, 15.117], [1.107, 10.025, 10.448], [10.949, 7.699, 14.768], [14.859, 13.759, 14.483], [14.413, 5.875, 9.324], [9.855, 14.796, 8.061], [4.09, 8.0, 13.067], [5.21, 9.15, 2.79], [7.151, 2.335, 9.377]], "Te": [[0.774, 7.347, 11.502], [13.504, 7.832, 14.421], [7.339, 0.769, 11.493], [3.454, 13.342, 6.736], [10.436, 2.927, 2.491], [6.49, 3.318, 4.551], [6.611, 3.317, 12.759], [4.578, 4.438, 6.614], [2.748, 9.649, 3.494], [4.808, 0.39, 3.259], [0.767, 1.516, 2.238], [2.723, 5.541, 3.891], [8.417, 0.531, 0.01], [0.872, 1.056, 8.04], [13.145, 3.842, 7.676], [11.068, 10.78, 12.567], [0.709, 4.755, 12.895], [5.419, 7.054, 6.942], [12.423, 15.182, 8.814], [8.321, 11.664, 3.079], [5.283, 12.927, 4.202], [4.61, 14.975, 10.485], [10.014, 0.45, 3.96], [11.21, 7.316, 5.486], [9.464, 13.498, 13.82], [7.214, 10.224, 8.583], [13.961, 11.359, 10.485], [4.387, 5.778, 14.495], [8.699, 13.542, 10.051], [10.257, 2.229, 13.181], [0.576, 2.726, 10.312], [11.037, 14.504, 11.444], [1.278, 1.192, 12.647], [10.096, 10.441, 8.379], [8.251, 5.517, 4.657], [3.465, 4.084, 12.527], [1.974, 7.417, 6.085], [10.205, 6.743, 1.875], [0.179, 3.947, 5.664], [1.571, 5.391, 8.067], [8.868, 1.919, 7.477], [5.435, 6.592, 2.421], [7.137, 9.623, 4.522], [10.591, 4.206, 15.05], [9.475, 13.235, 5.971], [1.174, 9.934, 7.762], [11.059, 4.534, 5.894], [3.89, 10.616, 7.545], [9.855, 6.263, 12.852], [4.628, 1.485, 14.528], [13.441, 12.768, 7.924], [7.566, 4.66, 10.446], [6.791, 8.143, 10.332], [3.211, 1.081, 5.528], [11.324, 13.161, 0.938], [14.558, 11.342, 0.131], [5.961, 14.485, 0.459], [11.891, 10.552, 5.182], [15.151, 14.014, 11.863], [1.897, 14.693, 0.252], [6.395, 9.244, 12.921], [14.988, 4.506, 0.882], [12.941, 1.538, 12.867], [1.028, 6.735, 1.969], [13.436, 6.96, 3.772], [2.441, 12.194, 2.132], [7.704, 7.22, 0.702], [13.592, 13.393, 2.861], [4.615, 2.087, 8.798], [7.609, 3.112, 1.884], [3.469, 11.404, 10.801], [8.068, 6.226, 7.31], [0.955, 14.998, 4.341], [13.534, 8.051, 8.076], [3.477, 12.937, 13.193], [10.788, 10.499, 2.48], [3.452, 7.388, 10.59], [6.7, 13.422, 6.617], [9.606, 9.926, 14.739], [11.199, 8.143, 9.613], [2.025, 9.212, 14.15], [12.415, 5.555, 11.492], [2.076, 13.984, 9.265], [12.595, 0.042, 4.748], [13.889, 3.293, 3.321], [14.13, 9.694, 3.81], [4.508, 3.052, 1.593], [11.302, 3.518, 9.962], [13.016, 0.268, 0.201], [5.812, 10.503, 0.594]]}}, "structure_relaxed_by_dft": {"cubic_cell_side_angstrom": 15.375, "positions_angstrom": {"Ge": [[13.678, 10.52, 13.496], [3.846, 11.355, 15.19], [1.757, 10.093, 11.183], [11.594, 7.493, 14.533], [15.005, 13.854, 14.996], [14.612, 5.828, 9.298], [9.681, 14.719, 8.241], [4.465, 8.026, 13.193], [5.31, 9.249, 2.856], [7.072, 2.289, 9.289]], "Te": [[1.266, 7.201, 11.658], [14.112, 7.974, 13.979], [7.176, 0.639, 11.367], [3.237, 13.74, 6.613], [10.173, 2.514, 2.252], [6.861, 3.187, 4.547], [6.905, 3.506, 12.762], [4.516, 5.118, 6.388], [2.732, 9.741, 3.185], [4.545, 0.653, 3.387], [0.202, 1.69, 2.205], [2.826, 6.054, 3.592], [8.172, 0.272, 14.74], [0.209, 1.338, 8.289], [13.373, 3.866, 7.533], [11.25, 10.72, 12.676], [1.073, 4.737, 13.147], [5.867, 7.458, 7.24], [12.463, 15.009, 8.668], [8.48, 11.629, 3.314], [5.195, 13.306, 4.305], [4.06, 0.213, 10.409], [9.593, 0.243, 3.904], [11.086, 7.685, 5.137], [9.5, 13.344, 13.867], [7.263, 10.092, 8.72], [14.767, 11.467, 11.334], [4.49, 5.847, 14.727], [7.9, 13.687, 9.907], [10.192, 1.862, 12.782], [0.483, 2.897, 10.811], [11.265, 14.225, 11.207], [0.912, 1.476, 13.537], [10.053, 10.212, 8.41], [8.374, 5.565, 4.508], [4.071, 4.011, 12.674], [0.761, 7.658, 6.78], [11.231, 6.239, 1.475], [0.309, 4.737, 5.388], [2.171, 5.489, 7.968], [8.982, 1.788, 7.538], [5.372, 6.673, 2.483], [7.006, 9.784, 4.807], [10.65, 3.828, 14.701], [9.233, 13.168, 6.152], [1.377, 10.197, 8.219], [11.069, 4.828, 5.911], [3.877, 11.038, 7.477], [10.676, 5.889, 12.611], [4.721, 1.571, 14.798], [13.999, 12.873, 7.865], [7.782, 4.562, 10.354], [7.211, 8.091, 10.679], [2.739, 1.357, 5.526], [11.086, 13.065, 0.766], [14.809, 11.367, 0.331], [5.847, 14.668, 0.805], [12.454, 11.554, 5.505], [0.053, 14.289, 12.394], [1.744, 15.149, 0.475], [6.85, 9.159, 13.209], [15.016, 4.877, 0.813], [12.776, 0.612, 12.684], [1.06, 7.114, 1.663], [13.245, 7.978, 3.404], [2.658, 12.267, 2.005], [8.719, 7.31, 1.283], [13.188, 13.507, 3.176], [4.475, 2.405, 8.691], [7.434, 3.145, 1.832], [3.797, 11.883, 10.983], [8.504, 6.226, 7.2], [0.497, 0.061, 4.418], [13.22, 8.049, 8.71], [4.185, 13.252, 13.43], [10.885, 10.176, 3.268], [3.952, 7.398, 10.693], [6.462, 13.675, 6.792], [10.012, 9.537, 14.967], [10.634, 7.799, 9.808], [2.404, 9.465, 14.097], [13.333, 4.427, 11.42], [1.67, 14.48, 9.195], [12.197, 0.234, 4.7], [13.891, 4.005, 3.328], [14.697, 9.939, 4.994], [4.066, 3.192, 1.55], [11.503, 3.21, 9.629], [12.917, 15.202, 0.709], [6.187, 10.65, 0.798]]}}, "run_times": ["melt and quench on a learned NEP in LAMMPS, and an anneal on PET-MAD-S 1.6, 6 runs (100 atoms): 616 to 1,425 s each on 4 vCPUs (AMD EPYC, Intel Xeon).", "r²SCAN+rVV10 relaxation in VASP, 6 runs (100 atoms): 1,352 to 3,198 s each on 16 vCPUs (AMD EPYC, Intel Xeon).", "r²SCAN response to a field in VASP, with no result, 3 runs: 100 to 7,108 s each on 16 vCPUs (AMD EPYC, Intel Xeon).", "r²SCAN+rVV10 elastic constants in VASP, 6 runs (100 atoms): 782 to 2,714 s each on 16 vCPUs (AMD EPYC, Intel Xeon).", "HSE06 levels in VASP, 4 runs (100 atoms): 193 to 325 s each on 16 vCPUs (Intel Xeon).", "r²SCAN optical spectrum in VASP, 4 runs (100 atoms): 518 to 655 s each on 16 vCPUs (AMD EPYC, Intel Xeon).", "r²SCAN response to a field in VASP (100 atoms): 5,855 s on 16 vCPUs (Intel Xeon)."]}